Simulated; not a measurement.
{"formula": "Cs2NaLaBr6", "space_group": "Fm-3m", "property": "orbital make-up of the electronic states", "method": {"name": "r²SCAN+rVV10, with Löwdin's projections of the states", "program": "our DFT code", "known_error": "In our tests on 61 crystals, our DFT code and VASP agreed within 0.05 eV on a centre and 1 point on a share nine times in ten, but another choice of orbitals often changes a share by 10 to 60% of itself, and typically moves a centre by 0.1 eV, or by 0.3 for an early metal's d and 0.7 for a metal's p."}, "notes": ["Our DFT code projects the states on free atoms' orbitals, made orthogonal by Löwdin's method, and our own script averages over energy, so counts and shares are approximate.", "A shell's centre is the mean energy of the middle 80% of its filled states, over all its element's atoms, and its marks are the means around their 10% and 90% points. Its count includes its share of the bonds, so a formally empty shell has one too.", "Energies are from the valence-band top, and states are counted down to −12 eV, or −17 for Cs 5p, La 5d and Br 4p. A shell may have gaps between its marks, so its centre is a mean and needn't be a level. Weight in a distant band can pull a mark far out, and the centre too.", "The shares of the highest filled and the lowest empty state are means over any states that are degenerate with them. Those within 0.3 eV can differ, since a flatter band nearby can outweigh that state.", "The rest of the states lies in shells that aren't named, such as most elements' outer s, or in no orbital, as between the atoms. Most metals' empty p shells aren't projected on, so their neighbours' counts and shares take in part of that weight.", "The empty d shell of Cs isn't projected on, so the other atoms' shares take in part of that weight.", "The d shell of La is wide enough to take in part of the neighbours' states, so its weight in the filled states can be too high.", "The f shell of La is empty in the free atom, so its count is mixed in from other states, and its weight in the filled states depends much on the projection.", "r²SCAN puts the empty f levels of La too low, so their share of the lowest empty states can be too high.", "These states are calculated without spin–orbit coupling, which would split Br 4p and Cs 5p.", "The remaining notes are on the crystal's structure and ground state.", "The gap of a halide in r²SCAN+rVV10 is typically 25 to 35% too narrow, by our tests."], "values": {"filled_shells": {"Cs 5p": {"electrons_per_atom": 6.0, "centre_eV": -6.65, "lower_mark_eV": -6.7, "upper_mark_eV": -6.6}, "La 5d": {"electrons_per_atom": 1.7, "centre_eV": null, "lower_mark_eV": null, "upper_mark_eV": -1.0}, "La 4f": {"electrons_per_atom": 0.2, "centre_eV": -0.6, "lower_mark_eV": -1.2, "upper_mark_eV": -0.3}, "Br 4p": {"electrons_per_atom": 5.6, "centre_eV": -0.95, "lower_mark_eV": -1.9, "upper_mark_eV": -0.3}}, "shares_within_0.3_eV_of_the_valence_band_top_percent": {"Br 4p": 99, "the rest": 1}, "shares_within_0.3_eV_of_the_conduction_band_bottom_percent": {"La 4f": 96, "Br 4p": 2, "La 5d": 1, "the rest": 2}, "shares_of_the_highest_filled_state_percent": {"Br 4p": 100}, "shares_of_the_lowest_empty_state_percent": {"La 4f": 98, "the rest": 2}}, "structure": {"cell": {"a": 11.466}, "sites": [["Cs", "8c", 0.25, 0.25, 0.25], ["Na", "4a", 0, 0, 0], ["La", "4b", 0.5, 0.5, 0.5], ["Br", "24e", 0.2471, 0, 0]], "relaxed_in": "r²SCAN+rVV10", "starting_structure": "a calculated one from the Materials Project"}, "ground_state": {"method": "r²SCAN+rVV10", "program": "our DFT code", "energy_above_hull_meV_per_atom": 24, "magnetic_order": "none"}, "notes_on_the_results": {"notes": ["Part of La 5d lies far down, among the s bands, which pull its lower mark down to −13.1 eV, and can pull its centre too, which comes out at −2.71 eV, so neither is given as a value.", "The highest energy at which Cs 5p holds most of the states is −6.58 eV, and the next band begins 4.05 eV above that."]}, "run_times": {"this_property": ["Our DFT code, r²SCAN+rVV10 single point with density of states (10 atoms, 4×4×4 k-mesh, 9×9×9 k-mesh for the density of states): 14 s on 16 vCPUs (AMD EPYC)."]}}